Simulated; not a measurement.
{"formula": "Sr3GeN", "space_group": "Pm-3m", "property": "relaxed structure and formation energy", "method": {"name": "r²SCAN+rVV10", "program": "dft"}, "notes": ["A learned potential took the relaxation's first steps, and DFT finished it. No distortion of lower symmetry was looked for, except any that an order of spins or orbitals brings, so the crystal may be unstable against one.", "The hull is built from a list of measured and predicted phases of these elements, in the same method. Most of those were relaxed by a learned potential and then loosely by DFT, which in a few left the potential's cell as it was.", "The states at the Fermi level are averaged over about 0.1 eV.", "Our list of phases has no other structure of this formula, so none was compared."], "caution": "Some of these results are doubtful; see the notes after them.", "values": {"formation_energy_eV_per_atom": -0.691, "energy_above_hull_meV_per_atom": 48, "cohesive_energy_eV_per_atom": 3.63, "band_gap_eV": 0.0, "states_at_fermi_level_per_eV_per_atom": 0.78, "unenhanced_sommerfeld_coefficient_mJ_per_K2_per_mol_of_atoms": 1.85, "density_g_per_cm3": 4.3, "volume_Å3_per_atom": 26.98, "magnetic_order": "ferromagnetic", "kind_of_order_is_decided_in_this_method": true, "net_moment_μB_per_formula_unit": 0.56, "dimensions_of_bonding": 3, "is_polar": false, "nearest_neighbours_Å": {"Sr–N": 2.56, "Sr–Ge": 3.63}, "neighbours": {"Sr": "2 N at 2.56 Å (180° apart), 8 Sr at 3.63 Å and 4 Ge at 3.63 Å", "Ge": "12 Sr at 3.63 Å [cuboctahedron]", "N": "6 Sr at 2.56 Å [NSr₆ octahedron]"}, "lowest_mixture_of_other_formulas": [{"formula": "Sr2Ge", "space_group": "Pnma", "share_of_atoms": 0.36, "formation_energy_eV_per_atom": -0.665, "structure_is_from": "the Materials Project"}, {"formula": "Sr2N", "space_group": "R-3m", "share_of_atoms": 0.36, "formation_energy_eV_per_atom": -0.724, "structure_is_from": "the Materials Project"}, {"formula": "Sr3Ge2N2", "space_group": "P2_1/m", "share_of_atoms": 0.28, "formation_energy_eV_per_atom": -0.855, "structure_is_from": "the Materials Project"}], "energy_above_that_mixture_meV_per_atom": 48}, "structure": {"cell": {"a": 5.128}, "sites": [["Sr", "3c", 0, 0.5, 0.5], ["Ge", "1a", 0, 0, 0], ["N", "1b", 0.5, 0.5, 0.5]], "relaxed_in": "r²SCAN+rVV10", "before_relaxation": {"source": "a calculated one from the Alexandria database", "space_group": "Pm-3m", "cell": {"a": 5.186}, "sites": [["Sr", "3c", 0, 0.5, 0.5], ["Ge", "1a", 0, 0, 0], ["N", "1b", 0.5, 0.5, 0.5]]}}, "notes_on_the_results": {"notes": ["The formation energy is relative to fcc Sr (ferromagnetic in r²SCAN+rVV10, unlike the real metal; the moments lower that metal by about 8 meV per Sr atom), diamond Ge and N₂ molecules.", "The relaxed crystal is itself among the listed phases, one built by analogy with a form of Ca₃GeN.", "DFT often gives a metal weak moments that the real one lacks, so this one's may not be real."], "on_the_method": {"known_error": "On compounds with a large volume per atom in our tests, it missed measured formation enthalpies by 0.06 eV per atom and volumes by 1.7% on average. Its competing phases and elements may have used any of our builds. Put on one zero, their energies agreed within 0.13 meV per atom in nine of ten, but about one magnetic run in fifty ended in another state."}}, "run_times": {"relaxation_and_ground_state": ["The learned potential PET-MAD, first guess at the structure, which DFT may not use (5 atoms): 13 s on 4 vCPUs (AMD EPYC).", "r²SCAN+rVV10 single point, 5 runs: from 6 s (5 atoms, 5×5×5 k-mesh, spin-polarised) to 12 s (10 atoms, 6×6×6 k-mesh, spin-polarised, light settings) on 4 vCPUs (AMD EPYC), summing to 42 s.", "r²SCAN+rVV10 single point, 2 runs (10 atoms, spin-polarised, light settings): 7 s (216 k-points) and 7 s (250 k-points) on 16 vCPUs (AMD EPYC).", "r²SCAN+rVV10 relaxation, 4 runs (spin-polarised): from 8 s (5 atoms, 7×7×7 k-mesh, 4 steps) to 22 s (10 atoms, 432 k-points, 4 steps) on 16 vCPUs (AMD EPYC), summing to 51 s.", "r²SCAN+rVV10 single point with band energies (5 atoms, 864 k-points, bands at 78 k-points, spin-polarised): 11 s on 16 vCPUs (AMD EPYC).", "Together these used 24 vCPU-minutes."]}}